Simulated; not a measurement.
{"formula": "NbIrAuZn", "space_group": "P4mm", "property": "relaxed structure and formation energy", "method": {"name": "r²SCAN", "program": "dft", "known_error": "On alloys and other crystals with few anions or none in our tests, it missed measured formation enthalpies by 0.05 eV per atom and volumes by 1.5% on average. Its competing phases and elements may have used any of our builds. Put on one zero, their energies agreed within 0.13 meV per atom in nine of ten, but about one magnetic run in fifty ended in another state."}, "notes": ["A learned potential took the relaxation's first steps, and DFT finished it. No distortion of lower symmetry was looked for, except any that an order of spins or orbitals brings, so the crystal may be unstable against one.", "The values with spin–orbit coupling rest on a further run, with no atom moved. All the others leave it out.", "The hull is built from a list of measured and predicted phases of these elements, in the same method. Most of those were relaxed by a learned potential and then loosely by DFT, which in a few left the potential's cell as it was.", "In our tests the cohesive energies of 22 transition metals missed by 0.4 eV per atom on average, and a compound carries its elements' errors in proportion.", "The states at the Fermi level are averaged over about 0.1 eV.", "The formation energy is relative to bcc Nb, fcc Ir, fcc Au and hcp Zn.", "Our list of phases has no other structure of this formula, so none was compared."], "values": {"formation_energy_eV_per_atom": -0.376, "energy_above_hull_meV_per_atom": 36, "cohesive_energy_eV_per_atom": 4.99, "band_gap_eV": 0.0, "states_at_fermi_level_per_eV_per_atom": 0.43, "unenhanced_sommerfeld_coefficient_mJ_per_K2_per_mol_of_atoms": 1.01, "density_g_per_cm3": 14.55, "volume_Å3_per_atom": 15.62, "magnetic_order": "none", "formation_energy_with_spin_orbit_eV_per_atom": -0.379, "band_gap_with_spin_orbit_eV": 0.0, "states_at_fermi_level_with_spin_orbit_per_eV_per_atom": 0.43, "dimensions_of_bonding": 3, "is_polar": true, "nearest_neighbours_Å": {"Ir–Zn": 2.63, "Nb–Ir": 2.72, "Au–Zn": 2.75}, "neighbours": {"Nb": "4 Ir at 2.72 Å, 4 Nb at 2.92 Å and 4 Au at 2.95 Å [cuboctahedron]", "Ir": "4 Zn at 2.63 Å, 4 Nb at 2.72 Å and 4 Ir at 2.92 Å [cuboctahedron]", "Au": "4 Zn at 2.75 Å, 4 Au at 2.92 Å and 4 Nb at 2.95 Å [cuboctahedron]", "Zn": "4 Ir at 2.63 Å, 4 Au at 2.75 Å and 4 Zn at 2.92 Å [cuboctahedron]"}, "shortest_distances_of_other_pairs_Å": {"Nb–Zn": 3.4, "Ir–Au": 3.44}, "lowest_mixture_of_other_formulas": [{"formula": "AuZn", "space_group": "P2_13", "share_of_atoms": 0.5, "formation_energy_eV_per_atom": -0.232, "structure_is_by_analogy": true}, {"formula": "NbIr", "space_group": "Cmcm", "share_of_atoms": 0.5, "formation_energy_eV_per_atom": -0.59}], "energy_above_that_mixture_meV_per_atom": 36}, "structure": {"cell": {"a": 2.919, "c": 7.333}, "sites": [["Nb", "1a", 0, 0, 0], ["Ir", "1b", 0.5, 0.5, 0.2423], ["Au", "1b", 0.5, 0.5, 0.712], ["Zn", "1a", 0, 0, 0.464]], "relaxed_in": "r²SCAN", "before_relaxation": {"source": "a calculated one from the Alexandria database", "space_group": "P4mm", "cell": {"a": 2.942, "c": 7.436}, "sites": [["Nb", "1a", 0, 0, 0], ["Ir", "1b", 0.5, 0.5, 0.2408], ["Au", "1b", 0.5, 0.5, 0.7151], ["Zn", "1a", 0, 0, 0.4648]]}}, "notes_on_the_results": {"notes": ["The AuZn in the mixture lies 10 meV per atom below a measured form, which is in space group Pm-3m (COD 1510322).", "No lower state came from starting with parallel or opposed spins."]}, "run_times": {"relaxation_and_ground_state": ["The learned potential PET-MAD, first guess at the structure, which DFT may not use (4 atoms): 24 s on 4 vCPUs (Intel Xeon).", "r²SCAN single point, 10 runs: from 7 s (4 atoms, 576 k-points, light settings) to 21 s (8 atoms, 288 k-points, spin-polarised, light settings) on 4 vCPUs (AMD EPYC), summing to 1.9 min.", "r²SCAN relaxation (4 atoms, 588 k-points, 6 steps): 12 s on 4 vCPUs (AMD EPYC).", "r²SCAN relaxation (4 atoms, 3,380 k-points, 4 steps): 13 s on 16 vCPUs (AMD EPYC).", "r²SCAN single point with band energies (4 atoms, 726 k-points, bands at 288 k-points): 11 s on 4 vCPUs (AMD EPYC).", "r²SCAN single point with density of states (4 atoms, 2,250 k-points): 25 s on 4 vCPUs (AMD EPYC).", "r²SCAN+SOC single point with density of states (4 atoms, 2,250 k-points): 20 s on 16 vCPUs (AMD EPYC).", "Together these used 21 vCPU-minutes."]}}